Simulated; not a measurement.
{"material": "amorphous Sr₃₇Al₃₅Si₂₈ oxide", "family": "silicate glasses and oxynitrides", "design": {"base": "Al", "second": "Si", "second_percent": 28, "third": "Sr", "third_percent": 37, "fourth": null, "fourth_percent": 0, "nitrogen": 0}, "nominal_atomic_percent": {"Al": 14.26, "O": 59.27, "Si": 11.41, "Sr": 15.07}, "method": "One cell of this glass, which learned potentials quenched from the melt and DFT then relaxed. One cell's values scatter about the glass's. Springs kept the hot anions from pairing. So fast a quench leaves more disorder than a real glass has, and the composition may really crystallise or unmix. VASP then calculated the cells in r²SCAN+rVV10 at one k-point, without spin. A cell counts as relaxed if no force is over 0.15 eV/Å. A learned potential proposes how the ions follow a strain or a field, and directions in which it slides are pinned. That can leave one cell's modulus a fifth too high. The moduli are Voigt's averages, an upper bound. Neighbours are counted within 1.32 times the cation's usual distance to its three nearest anions, and their means are over the cations. The mean bond length averages each kind of bond's median. The formation energy is from the elements' crystals and molecules, whose runs had their own cutoff and k-meshes, with no correction. The electrons' responses are plain r²SCAN's. The spectrum is of independent electrons on a finer mesh, with the empty bands raised by HSE06's shift. Tauc's line is fitted where α is 30,000 to 200,000 per cm, and no gap is given where it ends well below the cells' lowest transitions. The index is at 633 nm, from ε∞ in a finite field, with that spectrum's dispersion.", "check_against_measurements": {"summary": "Against measurements on dense films and bulk glasses of oxides and oxynitrides, this method's mean error, and its root-mean-square error in a change, were: density 1% low and 5% (45 cases); Young's modulus 18% low and 21% (29 cases); index 1% high and 3% (34 cases); dielectric constant κ 3% low and 37% (76 cases); Tauc gap 13% low and 23% (31 cases, and 1 with no value). Over amorphous materials of all sorts, they were 1% high and 2% for 50 bond lengths, and 1% high and 13% for 53 coordination numbers. No formation energy or thermal conductivity was compared.", "properties": {"density": {"bar": "met", "least_change_taken_as_resolved": "12%"}, "Young's modulus": {"bar": "missed, with an error in a change of 21% (23% among films), against a bar of 11% and 64% for predicting no change", "least_change_taken_as_resolved": "26%"}, "refractive index": {"bar": "missed, with an error in a change of 4.1% among films, against a bar of 3.5% and 19% for predicting no change", "least_change_taken_as_resolved": "7%"}, "dielectric constant κ": {"bar": "missed, with an error in a change of 37% (45% among films), against a bar of 15% and 90% for predicting no change", "least_change_taken_as_resolved": "57%"}, "Tauc gap": {"bar": "missed, with an error in a change of 23%, against a bar of 9% and 39% for predicting no change", "least_change_taken_as_resolved": "26%"}, "mean bond length": {"bar": "missed, with an error in a change of 2.7% among films, against a bar of 2% and 22% for predicting no change", "least_change_taken_as_resolved": "4%"}, "mean coordination number": {"bar": "missed, with an error in a change of 13% (15% among films), against a bar of 10% and 69% for predicting no change", "least_change_taken_as_resolved": "17%"}}}, "atoms_in_the_cell": {"Al": 14, "O": 60, "Si": 12, "Sr": 15}, "density_g_per_cm3": 3.361, "youngs_modulus_gpa": 72.419, "mean_coordination": 5.098, "mean_bond_length_angstrom": 2.134, "formation_energy_ev_per_atom": -3.222, "static_dielectric_constant": 8.145, "refractive_index": 1.623, "tauc_gap_ev": 5.71, "bulk_modulus_gpa": 58.74, "shear_modulus_gpa": 27.971, "electronic_dielectric_constant": 2.591, "hse06_gap_between_levels_at_gamma_ev": 4.956, "failures": [], "structure_from_the_learned_potential": {"cubic_cell_side_angstrom": 11.429, "positions_angstrom": {"Al": [[7.122, 1.253, 2.495], [5.872, 3.206, 4.179], [4.15, 4.455, 8.896], [2.354, 11.194, 11.384], [1.222, 10.502, 4.243], [5.814, 5.503, 0.148], [5.768, 8.019, 4.774], [7.772, 7.288, 9.945], [8.347, 3.429, 7.651], [2.98, 8.151, 4.867], [3.406, 6.78, 7.7], [1.593, 2.195, 4.589], [9.952, 4.994, 10.186], [5.39, 0.129, 0.159]], "O": [[2.255, 9.622, 0.783], [2.461, 2.558, 6.101], [8.862, 9.535, 3.062], [7.771, 0.193, 9.786], [6.664, 0.004, 1.364], [2.625, 6.889, 6.147], [4.418, 9.054, 5.35], [4.572, 0.837, 6.377], [8.028, 9.055, 9.92], [9.357, 6.648, 10.27], [9.44, 4.122, 8.783], [0.867, 6.007, 4.008], [5.691, 10.101, 10.598], [9.305, 2.254, 6.717], [10.45, 5.499, 5.831], [0.897, 0.766, 11.1], [6.371, 10.32, 8.012], [5.676, 1.57, 10.603], [9.576, 4.278, 0.327], [3.751, 0.523, 0.614], [0.826, 1.518, 8.39], [5.271, 4.639, 3.347], [0.28, 4.91, 9.884], [6.555, 7.034, 11.187], [3.776, 8.108, 8.662], [2.613, 10.809, 3.17], [4.851, 5.612, 7.647], [2.599, 5.488, 8.779], [0.002, 9.536, 3.402], [6.44, 6.898, 5.934], [1.731, 9.388, 5.505], [4.037, 2.927, 8.125], [4.722, 4.706, 10.489], [11.018, 10.847, 9.23], [5.565, 1.924, 2.988], [6.892, 4.328, 0.834], [10.38, 9.27, 0.975], [6.768, 9.471, 4.487], [4.61, 9.412, 2.003], [4.677, 6.163, 1.396], [10.222, 0.231, 2.264], [8.156, 2.479, 10.751], [6.55, 7.082, 3.203], [4.879, 3.288, 5.61], [4.287, 6.888, 4.09], [2.319, 10.908, 9.588], [7.073, 2.373, 8.382], [10.034, 4.674, 3.342], [2.438, 8.257, 3.079], [7.059, 6.79, 8.491], [2.569, 2.777, 3.292], [7.541, 3.129, 4.459], [0.359, 3.47, 4.891], [0.618, 7.173, 8.519], [8.35, 2.334, 1.816], [7.343, 4.695, 6.918], [7.669, 0.364, 3.942], [0.702, 0.672, 4.784], [9.037, 10.453, 5.673], [1.579, 6.956, 10.992]], "Si": [[8.165, 10.265, 4.354], [0.908, 0.359, 9.47], [1.261, 6.169, 9.615], [10.294, 10.073, 2.376], [6.935, 10.192, 9.486], [11.147, 4.943, 4.453], [3.026, 9.523, 2.238], [7.069, 1.708, 9.84], [3.999, 2.342, 6.611], [8.234, 3.47, 0.645], [5.204, 6.198, 2.926], [6.455, 5.998, 7.274]], "Sr": [[10.716, 0.302, 6.869], [0.221, 7.554, 6.196], [3.951, 2.889, 1.398], [4.834, 11.183, 4.048], [0.555, 7.272, 1.916], [3.913, 10.22, 7.646], [6.971, 8.911, 1.457], [10.791, 8.617, 10.12], [3.011, 4.805, 4.72], [9.852, 0.661, 11.395], [0.132, 3.683, 7.575], [9.711, 2.205, 3.939], [8.126, 5.441, 4.611], [7.153, 0.745, 6.561], [3.925, 8.01, 10.98]]}}, "structure_relaxed_by_dft": {"cubic_cell_side_angstrom": 11.388, "positions_angstrom": {"Al": [[7.125, 1.256, 2.495], [5.842, 3.188, 4.154], [4.149, 4.429, 8.859], [2.339, 11.156, 11.373], [1.202, 10.469, 4.227], [5.807, 5.49, 0.16], [5.733, 8.007, 4.767], [7.767, 7.268, 9.914], [8.324, 3.426, 7.604], [2.939, 8.121, 4.863], [3.387, 6.746, 7.659], [1.581, 2.187, 4.554], [9.936, 4.982, 10.144], [5.383, 0.131, 0.174]], "O": [[2.229, 9.575, 0.792], [2.439, 2.521, 6.073], [8.834, 9.438, 3.086], [7.726, 0.207, 9.72], [6.691, 0.007, 1.346], [2.574, 6.859, 6.125], [4.376, 9.032, 5.335], [4.57, 0.824, 6.338], [8.008, 9.031, 9.871], [9.356, 6.64, 10.239], [9.407, 4.131, 8.735], [0.858, 6.0, 3.968], [5.665, 10.068, 10.56], [9.288, 2.234, 6.692], [10.383, 5.493, 5.78], [0.882, 0.771, 11.102], [6.332, 10.261, 7.962], [5.648, 1.582, 10.581], [9.575, 4.275, 0.327], [3.746, 0.506, 0.644], [0.829, 1.538, 8.386], [5.274, 4.638, 3.342], [0.301, 4.864, 9.854], [6.548, 7.021, 11.157], [3.75, 8.077, 8.621], [2.598, 10.775, 3.169], [4.834, 5.586, 7.604], [2.603, 5.458, 8.743], [0.012, 9.475, 3.38], [6.425, 6.895, 5.918], [1.699, 9.375, 5.511], [4.017, 2.899, 8.1], [4.738, 4.69, 10.445], [10.96, 10.83, 9.22], [5.549, 1.913, 2.954], [6.893, 4.331, 0.856], [10.314, 9.237, 0.962], [6.731, 9.456, 4.516], [4.601, 9.373, 2.004], [4.648, 6.148, 1.388], [10.151, 0.211, 2.286], [8.136, 2.482, 10.719], [6.518, 7.09, 3.191], [4.847, 3.282, 5.58], [4.26, 6.864, 4.094], [2.303, 10.868, 9.579], [7.042, 2.393, 8.348], [9.981, 4.649, 3.296], [2.422, 8.222, 3.085], [7.049, 6.724, 8.479], [2.557, 2.773, 3.261], [7.513, 3.086, 4.437], [0.371, 3.48, 4.864], [0.606, 7.122, 8.466], [8.357, 2.324, 1.817], [7.318, 4.672, 6.853], [7.664, 0.351, 3.938], [0.668, 0.681, 4.748], [9.038, 10.375, 5.674], [1.584, 6.938, 10.938]], "Si": [[8.144, 10.211, 4.36], [0.898, 0.377, 9.468], [1.266, 6.13, 9.57], [10.241, 10.01, 2.381], [6.902, 10.155, 9.439], [11.095, 4.936, 4.408], [3.013, 9.483, 2.241], [7.038, 1.728, 9.807], [3.982, 2.323, 6.581], [8.237, 3.47, 0.659], [5.176, 6.195, 2.919], [6.437, 5.97, 7.239]], "Sr": [[10.698, 0.28, 6.866], [0.142, 7.562, 6.172], [3.918, 2.882, 1.354], [4.834, 11.146, 4.02], [0.558, 7.251, 1.888], [3.867, 10.178, 7.599], [6.97, 8.873, 1.441], [10.808, 8.597, 10.083], [2.983, 4.789, 4.703], [9.779, 0.627, 11.373], [0.139, 3.681, 7.524], [9.699, 2.173, 3.948], [8.072, 5.413, 4.544], [7.128, 0.721, 6.551], [3.922, 7.99, 10.926]]}}, "run_times": ["melt and quench on the learned potential PET-MAD-S 1.6 (with VASP's single points, to correct its pressure), 6 runs (96 to 101 atoms): 5,260 to 6,472 s each on 4 vCPUs (AMD EPYC).", "r²SCAN+rVV10 relaxation in VASP, 6 runs (96 to 101 atoms): 489 to 2,014 s each on 16 vCPUs (AMD EPYC, Intel Xeon).", "r²SCAN response to a field in VASP, 4 runs (98 to 101 atoms): 697 to 1,885 s each on 16 vCPUs (AMD EPYC, Intel Xeon).", "r²SCAN response to a field in VASP (again, by damped steps, as the Born charges had missed their sum rule), 2 runs (98 to 101 atoms): 2,375 to 2,899 s each on 16 vCPUs (AMD EPYC).", "r²SCAN+rVV10 force constants in VASP, 4 runs (98 to 101 atoms): 644 to 1,050 s each on 16 vCPUs (AMD EPYC).", "r²SCAN+rVV10 elastic constants in VASP, 6 runs (96 to 101 atoms): 613 to 1,692 s each on 16 vCPUs (AMD EPYC, Intel Xeon).", "HSE06 levels in VASP, 4 runs (98 to 101 atoms): 191 to 369 s each on 16 vCPUs (AMD EPYC).", "r²SCAN optical spectrum in VASP, 4 runs (98 to 101 atoms): 728 to 1,068 s each on 16 vCPUs (AMD EPYC, Intel Xeon)."]}